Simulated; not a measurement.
{"formula": "Co2HfIn", "space_group": "P4/mmm", "property": "altermagnetism and spin splitting", "method": {"name": "r²SCAN", "program": "dft", "known_error": "Its classing of a given order agreed with a second analysis for all 137 antiferromagnets in our tests, so it is as sure as the calculated order and structure."}, "notes": ["In the calculated order, spins are opposed in all of the Co–Co pairs at 2.97 Å and in none at 3.16 Å. The real crystal's pattern can be another.", "The values leave out spin–orbit coupling.", "The remaining notes are on the crystal's structure and ground state.", "r²SCAN puts the magnetic metals Cr, Fe and Co too low in energy beside many of their compounds, so one that has been made can seem unstable, most of all where that element is among its competing phases.", "r²SCAN can give a metal moments that are too large, or that the real one lacks, and can choose the wrong order."], "values": {"is_altermagnet": false, "largest_spin_moment_within_a_sphere_μB": 1.36}, "structure": {"cell": {"a": 3.159, "c": 6.28}, "sites": [["Co", "2g", 0, 0, 0.2365], ["Hf", "1c", 0.5, 0.5, 0], ["In", "1d", 0.5, 0.5, 0.5]], "relaxed_in": "r²SCAN", "starting_structure": "a calculated one from the Alexandria database"}, "ground_state": {"method": "r²SCAN", "program": "dft", "energy_above_hull_meV_per_atom": 92, "magnetic_order": "antiferromagnetic"}, "notes_on_the_results": {"notes": ["It isn't an altermagnet, since a translation takes one spin's atoms to the other's, which makes the two spins' bands the same at every k-point. None of the orders that were searched is one.", "The remaining notes are on the crystal's structure and ground state.", "The crystal lies 92 meV per atom above another structure of this formula, one from the Materials Project in space group Fm-3m."]}}